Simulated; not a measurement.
{"formula": "Ba3V4O13", "space_group": "C2/c", "property": "Seebeck coefficient against doping and temperature", "of": {"carriers": "holes"}, "method": {"name": "Boltzmann equation at a constant relaxation time, on r²SCAN's bands with spin–orbit coupling", "program": "The DFT code and BoltzTraP2 26.3.1", "known_error": "In our only tests with gaps over 1 eV in r²SCAN, on three oxides and TiCoSb, whose gaps reach 2.2 eV, it fell short of all 14 measured coefficients, typically by a third. Our checks add no k-points between the lines that a note describes, so a value can occasionally be off by several times what they show, above all where many bands cross near an edge, as in a supercell."}, "notes": ["Each mass is that of one parabolic band with as many holes and the same conductivity or Seebeck coefficient.", "While one sign of carrier conducts, the coefficient depends on how the relaxation time changes with energy, and not on its length. The second set of values has scattering in proportion to the density of states, which in doped crystals missed measurements by more, nearly always falling short, and sometimes had the wrong sign.", "Doping only moves the Fermi level in the static crystal's bands, which is crude at 10²¹ per cm³. Phonon drag and polarons are left out, and whether the crystal can be so doped or so heated isn't calculated.", "The remaining notes are on the crystal's structure and ground state.", "In our tests on thirteen oxides of pentavalent V, the gap in r²SCAN was from 13% narrower than the measured one to 30% wider, and more often wider."], "caution": "Some of these results are doubtful; see the notes after them.", "values": {"net_doping_per_cm3": [1e+18, 1e+19, 1e+20, 1e+21], "seebeck_coefficient_microvolt_per_K": {"300 K": [757, 559, 360, 155], "600 K": [781, 582, 383, 178], "900 K": [799, 600, 402, 199]}, "seebeck_coefficient_with_scattering_by_density_of_states_microvolt_per_K": {"300 K": [770, 572, 374, 175], "600 K": [798, 599, 400, 196], "900 K": [809, 611, 412, 208]}, "seebeck_coefficient_by_axis_microvolt_per_K": {"best conducting": {"300 K": [763, 565, 366, 159], "600 K": [781, 582, 383, 177], "900 K": [795, 596, 397, 194]}, "second": {"300 K": [709, 510, 312, 109], "600 K": [780, 581, 383, 191], "900 K": [829, 631, 433, 239]}, "third": {"300 K": [711, 513, 313, 109], "600 K": [784, 585, 387, 196], "900 K": [866, 667, 470, 282]}}, "conductivity_over_relaxation_time_1e18_per_ohm_m_s": {"300 K": [0.0038, 0.038, 0.38, 3.5], "600 K": [0.0027, 0.027, 0.27, 2.5], "900 K": [0.002, 0.02, 0.2, 1.9]}, "conductivity_over_relaxation_time_by_axis_1e18_per_ohm_m_s": {"best conducting": {"300 K": [0.01, 0.1, 1.0, 9.5], "600 K": [0.0074, 0.074, 0.73, 6.8], "900 K": [0.0055, 0.055, 0.55, 5.0]}, "second": {"300 K": [0.00098, 0.0098, 0.095, 0.7], "600 K": [0.00056, 0.0056, 0.055, 0.48], "900 K": [0.00045, 0.0045, 0.045, 0.42]}, "third": {"300 K": [0.00027, 0.0027, 0.026, 0.19], "600 K": [0.00015, 0.0015, 0.015, 0.13], "900 K": [0.00013, 0.0013, 0.013, 0.13]}}, "fermi_level_below_the_valence_band_top_eV": {"300 K": [-0.18, -0.12, -0.06, 0.01], "600 K": [-0.4, -0.28, -0.16, -0.03], "900 K": [-0.63, -0.45, -0.27, -0.08]}, "conductivity_mass_in_electron_masses": {"300 K": [7.4, 7.4, 7.5, 8.1], "600 K": [10, 10, 11, 11], "900 K": [14, 14, 14, 15]}, "seebeck_mass_in_electron_masses": {"300 K": [7.7, 7.7, 7.6, 6.4], "600 K": [4.6, 4.6, 4.6, 4.0], "900 K": [3.5, 3.5, 3.5, 3.2]}, "highest_power_factor_over_relaxation_time_1e10_W_per_m_K2_s": {"300 K": 8.9, "600 K": 8.0, "900 K": 7.3}, "doping_at_that_power_factor_per_cm3": {"300 K": 7e+20, "600 K": 8e+20, "900 K": 1e+21}, "seebeck_coefficient_at_that_power_factor_microvolt_per_K": {"300 K": 194, "600 K": 200, "900 K": 199}, "gap_of_these_bands_eV": 3.38}, "structure": {"cell": {"a": 15.966, "b": 8.878, "c": 10.243, "beta": 111.6}, "sites": [["Ba", "4e", 0, 0.1001, 0.25], ["Ba", "8f", 0.2028, 0.1713, 0.6899], ["V", "8f", 0.0904, 0.1929, -0.0018], ["V", "8f", 0.1108, 0.4769, 0.3646], ["O", "4e", 0, 0.4228, 0.25], ["O", "8f", 0.0198, 0.1585, 0.5459], ["O", "8f", 0.1107, 0.3933, -0.0063], ["O", "8f", 0.1297, 0.096, 0.8914], ["O", "8f", 0.1438, 0.1379, 0.166], ["O", "8f", 0.162, 0.3188, 0.4357], ["O", "8f", 0.1668, 0.4517, 0.7725]], "relaxed_in": "r²SCAN", "starting_structure": "a measured one from the Crystallography Open Database"}, "ground_state": {"method": "r²SCAN", "program": "dft", "energy_above_hull_meV_per_atom": 2, "magnetic_order": "none"}, "notes_on_the_results": {"notes": ["The holes are so heavy that they may hop rather than move in bands, which the calculation assumes.", "The bands have a gap of 3.38 eV, against a gap of 3.38 eV without spin–orbit coupling.", "Within 0.3 eV of their top, the valence bands have maxima at the zone-boundary point k = (0, 0, 0.5) (one valley, shared by 2 bands), at Γ (one valley, shared by 2 bands, 0.15 eV lower), at the zone-boundary point k = (0, 0, 0.5) (one valley, 0.28 eV lower) and at the zone-boundary point k = (0, 0, 0.5) (one valley, 0.29 eV lower). Here k is in the reciprocal axes of the conventional cell. Valleys with a barrier of under 15 meV between them count as one. Where two bands cross, the interpolation can make the crossing look like a valley.", "The sums count the calculated bands' states within 1.2 eV of the band edges, with BoltzTraP2's limit on the Fermi function's argument (fd._FD_XMAX) set to 60. For the second set, our script finds the mean squared velocity at each energy in bins of 0.005 meV, on up to eight randomly shifted k-meshes.", "BoltzTraP2 interpolated the bands from 390 k-points that symmetry leaves distinct, and misses further points near the edges by about 1 meV. The crystal's lattice planes lie up to 9.5 Å apart, so each k-point near a band edge was put on a line of 16 across the zone, at right angles to those planes. As a check, the sums were repeated with lines of half as many, and with a Fourier series that is smoother from one line to the next, each time with other random shifts. That changes the given tables of Seebeck coefficients and conductivities by 2% or less, with a coefficient's size taken as at least 86 μV/K and at most 500.", "The values without an axis are for grains of all orientations side by side. In so low a symmetry the axes are the conductivity's principal ones, which are found anew at each doping and temperature. It can conduct under 5% as well along the third as it does at best, so the coefficient there is of little use.", "The highest power factor is sought among the dopings of 10¹⁷ to 10²¹ per cm³ that give the coefficient the carriers' own sign, and leave the Fermi level within 0.5 eV of the gap. At 900 K it is still rising at one of those limits."]}, "run_times": {"this_property": ["r²SCAN+SOC single point with band energies, 5 runs (40 atoms, 18 k-points): from 66 s (bands at 21 k-points) to 6.6 min (bands at 122 k-points) on 16 vCPUs, summing to 20 min.", "BoltzTraP2, band interpolation and Boltzmann transport, 3 runs (40 atoms, 38 bands): from 20 s to 25 s (both of those: 390 irreducible k-points) on 4 vCPUs (Intel Xeon), summing to 68 s.", "BoltzTraP2, band interpolation and search for valleys (40 atoms, 38 bands, 28 irreducible k-points): 2 s on 4 vCPUs (AMD EPYC).", "Together these used 5.3 vCPU-hours."]}}